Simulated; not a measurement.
{"formula": "LiIn2TiCl6", "space_group": "P-1", "property": "relaxed structure and formation energy", "method": {"name": "r²SCAN+U (U = 1.4 eV on Ti)", "program": "dft", "known_error": "On oxides and halides with a U in our tests, it missed measured formation enthalpies by 0.03 eV per atom and volumes by 1% on average. Its competing phases and elements may have used any of our builds. Put on one zero, their energies agreed within 0.13 meV per atom in nine of ten, but about one magnetic run in fifty ended in another state."}, "notes": ["A learned potential took the relaxation's first steps, and DFT finished it. No distortion of lower symmetry was looked for, except any that an order of spins or orbitals brings, so the crystal may be unstable against one.", "The hull is built from a list of measured and predicted phases of these elements, in the same method. Most of those were relaxed by a learned potential and then loosely by DFT, which in a few left the potential's cell as it was.", "The energies of the metals with a U, and of O₂, F₂ and Cl₂, each have a shift that is fitted to measured formation enthalpies.", "A label such as Cl1 counts that element's sites, in the structure's order.", "The formation energy is relative to bcc Li, tetragonal In, Ti's fitted energy and Cl₂'s fitted energy.", "Our list of phases has no other structure of this formula, so none was compared.", "Its gap is called direct or indirect in the zone of the magnetic cell, which is twice as large as the crystal's primitive cell and folds its bands.", "In our tests on five chlorides and bromides, the gap in r²SCAN with a U was up to 1.5 eV too narrow.", "r²SCAN+U can choose the wrong magnetic order, or give one to a crystal that really has none.", "A U can give moments to a compound with one d electron that really has none, as it does the metal SrVO₃, and VO₂, whose ions really pair.", "With a U, an order of the d orbitals can distort a crystal far more than it really does."], "caution": "Some of these results are doubtful; see the notes after them.", "values": {"formation_energy_eV_per_atom": -1.557, "energy_above_hull_meV_per_atom": 2, "band_gap_eV": 1.6, "gap_is_direct": false, "least_direct_gap_eV": 1.78, "density_g_per_cm3": 3.37, "volume_Å3_per_atom": 24.52, "magnetic_order": "antiferromagnetic", "kind_of_order_is_decided_in_this_method": true, "net_moment_μB_per_formula_unit": 0.0, "dimensions_of_bonding": 3, "is_polar": false, "nearest_neighbours_Å": {"Ti–Cl": 2.39, "Li–Cl": 2.53, "In–Cl": 3.2}, "neighbours": {"Li": "6 Cl (2 at 2.53, 2 at 2.54 and 2 at 2.64 Å) [LiCl₆ octahedron]", "In": "12 Cl at 3.20 to 3.88 Å [InCl₁₂ cuboctahedron]", "Ti": "6 Cl (2 at 2.39 and 4 at 2.46 Å) [TiCl₆ octahedron]", "Cl1": "1 Ti at 2.39 Å, 1 Li at 2.54 Å and 4 In at 3.33 to 3.80 Å", "Cl2": "1 Ti at 2.46 Å, 1 Li at 2.64 Å and 4 In at 3.33 to 3.60 Å", "Cl3": "1 Ti at 2.46 Å, 1 Li at 2.53 Å and 2 In at 3.20 Å"}, "lowest_mixture_of_other_formulas": [{"formula": "LiTi2Cl6", "space_group": "C2/m", "share_of_atoms": 0.45, "formation_energy_eV_per_atom": -1.935, "structure_is_from": "Alexandria"}, {"formula": "In7Cl9", "space_group": "Pa-3", "share_of_atoms": 0.4, "formation_energy_eV_per_atom": -1.085, "structure_is_from": "the Materials Project"}, {"formula": "LiCl", "space_group": "Fm-3m", "share_of_atoms": 0.1, "formation_energy_eV_per_atom": -2.059, "structure_is_from": "the Materials Project"}, {"formula": "InCl", "space_group": "P2_13", "share_of_atoms": 0.05, "formation_energy_eV_per_atom": -0.968, "structure_is_from": "the Materials Project"}], "energy_above_that_mixture_meV_per_atom": 2}, "structure": {"cell": {"a": 6.924, "b": 6.939, "c": 7.055, "alpha": 118.89, "beta": 119.22, "gamma": 90.62}, "sites": [["Li", "1a", 0, 0, 0], ["In", "2i", 0.2528, 0.7641, 0.5168], ["Ti", "1e", 0.5, 0.5, 0], ["Cl", "2i", 0.2274, 0.3055, 0.0176], ["Cl", "2i", 0.245, 0.2474, 0.5177], ["Cl", "2i", 0.2946, 0.7873, 0.9995]], "relaxed_in": "r²SCAN+U (U = 1.4 eV on Ti)", "before_relaxation": {"source": "a calculated one from the Alexandria database", "space_group": "R-3", "cell": {"a": 7.092, "c": 17.16}, "sites": [["Li", "3a", 0, 0, 0], ["In", "6c", 0, 0, 0.2505], ["Ti", "3b", 0, 0, 0.5], ["Cl", "18f", 0.0124, 0.4649, 0.248]]}}, "notes_on_the_results": {"notes": ["The lowest orders that were compared lie within 1 meV per magnetic atom of each other, so in this method the crystal would order only below about 10 K, if at all, unless other pairs of spins couple more strongly.", "The crystal's relaxation began in space group R-3 with 10 atoms in the primitive cell, and didn't keep that symmetry.", "Through its 6 Cl, Li shares faces with 8 In, and corners with 6 Ti. Through its 12 Cl, In shares faces with 4 Li, 6 In and 4 Ti, and corners with 12 In. Through its 6 Cl, Ti shares faces with 8 In, and corners with 6 Li.", "Occupations of the d shells' natural orbitals, out of 1 for each spin, with U = 1.4 eV on Ti: Ti, majority 0.99, 0.27, 0.21, 0.11 × 2 and minority 0.23, 0.20, 0.09 × 2, 0.06.", "The electrons with a U may settle in several states, and this is the lowest that a search found in this cell. The orbitals with a U have less symmetry than the starting structure, and the atoms were free to follow."]}, "run_times": {"relaxation_and_ground_state": ["The learned potential PET-MAD, first guess at the structure, which DFT may not use (10 atoms): 10 s on 4 vCPUs (AMD EPYC).", "r²SCAN+U single point (10 atoms, 50 k-points, spin-polarised): 16 s on 4 vCPUs (Intel Xeon).", "r²SCAN+U search for the lowest filling of the orbitals, 3 runs (spin-polarised, light settings): from 2.2 min (10 atoms, 16 k-points) to 2.5 min (10 atoms, 12 k-points) on 4 vCPUs (Intel Xeon), summing to 7.1 min.", "r²SCAN+U single point, 13 runs: from 10 s (10 atoms, 48 k-points, light settings) to 41 s (10 atoms, 48 k-points, spin-polarised, light settings) on 4 vCPUs, summing to 5.4 min.", "r²SCAN+U single point, 8 runs (spin-polarised, light settings): from 8 s (20 atoms, 24 k-points) to 13 s (10 atoms, 4×4×4 k-mesh) on 16 vCPUs, summing to 91 s.", "r²SCAN+U relaxation, 6 runs (spin-polarised): from 42 s (10 atoms, 180 k-points, 2 steps) to 66 s (20 atoms, 90 k-points, 2 steps) on 16 vCPUs, summing to 5.4 min.", "r²SCAN+U single point with band energies, 2 runs (20 atoms, 90 k-points, spin-polarised): 29 s (bands at 59 k-points) and 49 s (bands at 89 k-points) on 16 vCPUs (Intel Xeon).", "Together these used 3.0 vCPU-hours."]}}